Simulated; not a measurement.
{"material": "amorphous Si₀.₉Be₀.₁O₁.₉ on Si", "family": "amorphous insulators on silicon, germanium and other cubic channels", "design": {"channel": "Si", "host": "Si", "guest": "Be", "share": 0.1, "nitrogen": 0}, "what": "one cell of amorphous Si₀.₉Be₀.₁O₁.₉", "formula": "Be4O76Si36", "method": "Quenched from the melt with the learned potential PET-MAD, which also gave the vibrations, and relaxed with its cell in r²SCAN (our DFT code). The gap with vibrations is from one snapshot, so its difference from the gap at rest is noisy. A gap is at Γ. It passes over one filled level for every 20 anions, and up to as many empty ones that are spread over fewer than ten atoms. The optical permittivity is from r²SCAN in VASP.", "check_against_measurements": {"summary": "This method failed its check, against internal photoemission from one group on 12 channels and photoemission from seven groups on silicon. Between channels, a change in the insulator's conduction edge over the channel's valence edge was 0.68 eV off (root mean square), where 0.5 was allowed and predicting no change gives 0.70. A change of insulator was 0.69 eV off for electrons, against 0.64, and 0.87 for holes, against 0.92. Without silica, both were about twice as far off as predicting no change. Against internal photoemission, the conduction edges of insulators other than silica lay 0.5 eV too low on silicon, on average, and 0.5 eV too high on germanium. Barriers for holes were 0.7 eV too high on average, and Al₂O₃'s and HfO₂'s on silicon 0.9 to 2.3 eV too high. Nine of the alloy channels weren't compared, SiGe among them. The channel's gap, which the barrier for electrons subtracts, is unchecked, as are the density, the permittivity and the bonds.", "properties": {}}, "caveats": ["By our own rule, a cell is partly crystallised if its cations' strongest Bragg peak is over half a perfect crystal's. Glassy ones have 0.15 to 0.4 of it, and some lie between.", "The hybrid's gaps of these glasses can miss those of real films by about 2 eV either way. Silica's is 9.9 eV against a measured 8.9 (Afanas'ev and Stesmans, 2000)."], "quench_ps": 13.8, "partly_crystallised": false, "density_g_cm3": 2.254, "optical_permittivity_zz": 2.181, "gap_ev": {"r2scan": 5.19, "hse06": 6.322, "dielectric_dependent_pbe0": 9.274, "dielectric_dependent_pbe0_with_vibrations": 9.074}, "cations": {"Be": {"anions_around": 3.0, "median_bond_angstrom": 1.572}, "Si": {"anions_around": 4.0, "median_bond_angstrom": 1.617}}, "largest_force_left_ev_angstrom": 0.021, "structure_from_learned_potential": {"lattice_angstrom": [[11.837, 0.0, 0.0], [0.0, 11.837, 0.0], [0.0, 0.0, 11.837]], "sites_fractional": [["O", 0.9382, 0.2638, 0.105], ["O", 0.2835, 0.2468, 0.5191], ["O", 0.3599, 0.8744, 0.3287], ["O", 0.316, 0.8471, 0.0298], ["O", 0.7185, 0.4698, 0.336], ["O", 0.6237, 0.3911, 0.519], ["O", 0.9343, 0.7901, 0.8646], ["Si", 0.1595, 0.5484, 0.7329], ["O", 0.5038, 0.5211, 0.3888], ["O", 0.5022, 0.7421, 0.4389], ["O", 0.6457, 0.3382, 0.7258], ["O", 0.3498, 0.8215, 0.5772], ["O", 0.4414, 0.0887, 0.8945], ["O", 0.3681, 0.787, 0.8106], ["Si", 0.9517, 0.6786, 0.7902], ["O", 0.2909, 0.5398, 0.774], ["Si", 0.4107, 0.8535, 0.6976], ["Si", 0.4109, 0.7985, 0.9427], ["O", 0.0869, 0.5786, 0.4234], ["O", 0.8527, 0.6169, 0.4464], ["O", 0.1037, 0.857, 0.9841], ["Si", 0.3761, 0.2595, 0.6214], ["Si", 0.2417, 0.3362, 0.4208], ["Si", 0.7895, 0.5482, 0.946], ["Si", 0.4146, 0.8454, 0.4581], ["O", 0.6825, 0.156, 0.1959], ["Si", 0.1902, 0.8339, 0.0836], ["O", 0.8538, 0.0434, 0.4646], ["O", 0.7227, 0.8334, 0.1478], ["Si", 0.9765, 0.8929, 0.9447], ["Si", 0.0662, 0.3275, 0.8214], ["Si", 0.2222, 0.3713, 0.0295], ["O", 0.3119, 0.3033, 0.31], ["O", 0.2218, 0.0471, 0.8534], ["O", 0.0808, 0.6316, 0.8058], ["O", 0.1595, 0.5123, 0.2383], ["Be", 0.8358, 0.8951, 0.1594], ["O", 0.2647, 0.0736, 0.3157], ["O", 0.4997, 0.4762, 0.0698], ["O", 0.7554, 0.2557, 0.9958], ["Si", 0.7285, 0.0831, 0.5024], ["O", 0.9288, 0.7074, 0.6554], ["Si", 0.592, 0.4226, 0.8176], ["O", 0.1725, 0.707, 0.1316], ["O", 0.7996, 0.6402, 0.2278], ["Be", 0.9173, 0.6974, 0.5161], ["O", 0.449, 0.676, 0.9877], ["O", 0.9028, 0.9245, 0.0506], ["O", 0.5455, 0.8361, 0.6809], ["Si", 0.5555, 0.0113, 0.9075], ["Si", 0.2316, 0.5866, 0.151], ["Si", 0.5935, 0.1784, 0.2964], ["Be", 0.8715, 0.8275, 0.63], ["O", 0.937, 0.4764, 0.2951], ["O", 0.1495, 0.3072, 0.1258], ["O", 0.4577, 0.1162, 0.2796], ["O", 0.3919, 0.3888, 0.6556], ["Si", 0.4042, 0.5159, 0.6994], ["O", 0.6878, 0.4743, 0.8951], ["O", 0.0741, 0.1971, 0.7791], ["Si", 0.3422, 0.0805, 0.8003], ["Si", 0.3875, 0.0087, 0.3451], ["O", 0.345, 0.3145, 0.0405], ["O", 0.3077, 0.6543, 0.4224], ["O", 0.6283, 0.0064, 0.7926], ["O", 0.062, 0.9757, 0.3873], ["Si", 0.8266, 0.5552, 0.3298], ["Si", 0.2093, 0.5795, 0.484], ["O", 0.1688, 0.3454, 0.9088], ["O", 0.3633, 0.6078, 0.1834], ["O", 0.504, 0.2174, 0.5901], ["O", 0.0868, 0.136, 0.999], ["O", 0.4477, 0.9842, 0.4656], ["Si", 0.6602, 0.1857, 0.0635], ["O", 0.9155, 0.8366, 0.5004], ["Si", 0.1321, 0.0159, 0.2778], ["O", 0.547, 0.2597, 0.0832], ["Si", 0.712, 0.7017, 0.1412], ["O", 0.5826, 0.6573, 0.1681], ["O", 0.6453, 0.1081, 0.397], ["Si", 0.4732, 0.3532, 0.0198], ["O", 0.3813, 0.9852, 0.7121], ["O", 0.1747, 0.6092, 0.611], ["O", 0.9445, 0.332, 0.8859], ["O", 0.3278, 0.1955, 0.7303], ["O", 0.6335, 0.0688, 0.0017], ["Si", 0.6554, 0.9203, 0.6889], ["O", 0.5041, 0.3456, 0.8882], ["O", 0.2708, 0.4574, 0.4761], ["Si", 0.6033, 0.4249, 0.3893], ["O", 0.4277, 0.5956, 0.5914], ["Si", 0.8724, 0.3278, 0.0036], ["O", 0.9992, 0.9975, 0.8543], ["O", 0.5187, 0.528, 0.771], ["O", 0.7298, 0.2002, 0.5747], ["O", 0.7446, 0.6548, 0.0146], ["O", 0.7734, 0.8591, 0.6993], ["Si", 0.4755, 0.6063, 0.1031], ["Si", 0.6255, 0.284, 0.6032], ["Si", 0.0938, 0.0936, 0.8686], ["Si", 0.9242, 0.9393, 0.4031], ["O", 0.8513, 0.4596, 0.0325], ["Be", 0.3366, 0.1886, 0.2773], ["O", 0.8818, 0.9126, 0.2808], ["O", 0.23, 0.507, 0.039], ["O", 0.5654, 0.309, 0.3223], ["O", 0.8677, 0.5828, 0.8393], ["O", 0.6606, 0.9896, 0.5717], ["O", 0.0927, 0.4251, 0.7269], ["Si", 0.4398, 0.6199, 0.4576], ["Si", 0.0666, 0.476, 0.3317], ["O", 0.1691, 0.9218, 0.188], ["O", 0.108, 0.3542, 0.3856], ["Si", 0.06, 0.2048, 0.1124], ["O", 0.5164, 0.8854, 0.9437], ["O", 0.0723, 0.1236, 0.2209]]}, "structure_after_r2scan": {"lattice_angstrom": [[11.695, -0.016, 0.34], [-0.016, 11.898, 0.07], [0.34, 0.07, 11.989]], "sites_fractional": [["O", 0.9218, 0.2572, 0.1054], ["O", 0.2843, 0.2469, 0.5195], ["O", 0.3552, 0.8729, 0.3377], ["O", 0.3151, 0.8359, 0.0287], ["O", 0.7244, 0.4641, 0.3346], ["O", 0.6229, 0.3942, 0.52], ["O", 0.937, 0.7961, 0.8577], ["Si", 0.1626, 0.5496, 0.733], ["O", 0.5079, 0.5208, 0.3863], ["O", 0.5073, 0.7445, 0.4357], ["O", 0.6448, 0.3318, 0.7233], ["O", 0.3559, 0.8179, 0.5847], ["O", 0.4428, 0.092, 0.889], ["O", 0.3731, 0.7811, 0.8138], ["Si", 0.9535, 0.6827, 0.7877], ["O", 0.293, 0.5425, 0.7727], ["Si", 0.4162, 0.8496, 0.7008], ["Si", 0.416, 0.7938, 0.9413], ["O", 0.0863, 0.576, 0.4318], ["O", 0.8483, 0.6177, 0.4431], ["O", 0.1023, 0.8475, 0.984], ["Si", 0.3745, 0.2591, 0.6186], ["Si", 0.2416, 0.3346, 0.4224], ["Si", 0.7847, 0.5466, 0.9452], ["Si", 0.4157, 0.8446, 0.4611], ["O", 0.6773, 0.1579, 0.1889], ["Si", 0.1856, 0.8326, 0.0833], ["O", 0.8557, 0.0385, 0.4597], ["O", 0.7196, 0.8274, 0.1564], ["Si", 0.9777, 0.8901, 0.9452], ["Si", 0.0712, 0.3303, 0.8264], ["Si", 0.2108, 0.3854, 0.0321], ["O", 0.3102, 0.2994, 0.3091], ["O", 0.2251, 0.0453, 0.8614], ["O", 0.0827, 0.636, 0.8031], ["O", 0.1689, 0.5119, 0.2488], ["Be", 0.834, 0.888, 0.1636], ["O", 0.2643, 0.0717, 0.311], ["O", 0.5037, 0.4759, 0.072], ["O", 0.7453, 0.2578, 0.9906], ["Si", 0.7293, 0.0835, 0.4971], ["O", 0.9315, 0.706, 0.6534], ["Si", 0.5932, 0.4203, 0.8142], ["O", 0.1624, 0.7126, 0.1469], ["O", 0.8018, 0.6359, 0.2249], ["Be", 0.916, 0.6929, 0.5122], ["O", 0.4647, 0.6758, 0.9857], ["O", 0.8994, 0.9171, 0.0521], ["O", 0.5535, 0.8343, 0.6834], ["Si", 0.5555, 0.0138, 0.9039], ["Si", 0.2264, 0.5932, 0.1543], ["Si", 0.5953, 0.1772, 0.2988], ["Be", 0.8783, 0.8251, 0.6245], ["O", 0.9433, 0.4789, 0.2975], ["O", 0.1275, 0.323, 0.1257], ["O", 0.46, 0.115, 0.2854], ["O", 0.3863, 0.3875, 0.6528], ["Si", 0.4071, 0.513, 0.6943], ["O", 0.6875, 0.476, 0.8862], ["O", 0.0851, 0.2005, 0.788], ["Si", 0.3456, 0.0785, 0.7992], ["Si", 0.3844, 0.0065, 0.3483], ["O", 0.3342, 0.3304, 0.0475], ["O", 0.3127, 0.6546, 0.4237], ["O", 0.6336, 0.0093, 0.7894], ["O", 0.0626, 0.9721, 0.38], ["Si", 0.8287, 0.5552, 0.3286], ["Si", 0.2115, 0.5768, 0.4836], ["O", 0.1697, 0.3569, 0.911], ["O", 0.3594, 0.6131, 0.1766], ["O", 0.5051, 0.2179, 0.5861], ["O", 0.0894, 0.1434, 0.0046], ["O", 0.445, 0.9839, 0.465], ["Si", 0.6489, 0.1854, 0.0607], ["O", 0.9191, 0.8303, 0.4947], ["Si", 0.1319, 0.0201, 0.2703], ["O", 0.5317, 0.2558, 0.0843], ["Si", 0.7114, 0.6966, 0.1448], ["O", 0.5799, 0.6522, 0.1737], ["O", 0.6525, 0.1054, 0.3913], ["Si", 0.4675, 0.3567, 0.0235], ["O", 0.3863, 0.9805, 0.7155], ["O", 0.1798, 0.6064, 0.6105], ["O", 0.945, 0.3314, 0.8901], ["O", 0.3269, 0.1903, 0.7269], ["O", 0.6264, 0.0695, 0.9997], ["Si", 0.6599, 0.9235, 0.6866], ["O", 0.5021, 0.3485, 0.8926], ["O", 0.2734, 0.4558, 0.4711], ["Si", 0.6051, 0.4229, 0.3907], ["O", 0.4336, 0.5933, 0.587], ["Si", 0.8641, 0.3256, 0.0048], ["O", 0.0032, 0.002, 0.8652], ["O", 0.5217, 0.5212, 0.761], ["O", 0.7318, 0.202, 0.5634], ["O", 0.7407, 0.6517, 0.0169], ["O", 0.7814, 0.8679, 0.6932], ["Si", 0.4789, 0.6062, 0.1018], ["Si", 0.6266, 0.2845, 0.6002], ["Si", 0.0981, 0.0974, 0.8776], ["Si", 0.9245, 0.9334, 0.3983], ["O", 0.8398, 0.4566, 0.0314], ["Be", 0.34, 0.1865, 0.2778], ["O", 0.8828, 0.9057, 0.2798], ["O", 0.2155, 0.5207, 0.041], ["O", 0.5674, 0.3063, 0.3293], ["O", 0.8695, 0.5866, 0.8415], ["O", 0.6571, 0.993, 0.5706], ["O", 0.0964, 0.4266, 0.73], ["Si", 0.4452, 0.6213, 0.4551], ["Si", 0.0693, 0.4751, 0.3405], ["O", 0.1697, 0.932, 0.1757], ["O", 0.106, 0.3537, 0.3953], ["Si", 0.0506, 0.2109, 0.1152], ["O", 0.5159, 0.8878, 0.9398], ["O", 0.0714, 0.1304, 0.2222]]}, "run_times": ["r²SCAN and HSE06 on the channel's crystal in our DFT code (8 atoms): 26 s on 16 vCPUs (Intel Xeon).", "melt, quench and vibrations of the glass with PET-MAD, 6 runs (116 atoms): 2,391 to 2,605 s each on 4 vCPUs (AMD EPYC).", "r²SCAN relaxation of the glass in our DFT code, 6 runs (116 atoms): 122 to 390 s each on 16 vCPUs (AMD EPYC, Intel Xeon).", "levels of the glass in our DFT code, once with HSE06 and twice with dielectric-dependent PBE0, 6 runs (116 atoms): 245 to 318 s each on 16 vCPUs (AMD EPYC, Intel Xeon).", "melt and quench of the insulator on the channel with PET-MAD, 10 runs (232 atoms): 1,184 to 1,641 s each on 16 vCPUs (AMD EPYC).", "r²SCAN relaxation of the stack in our DFT code, 10 runs (232 atoms): 97 to 376 s each on 16 vCPUs (AMD EPYC, Intel Xeon)."]}